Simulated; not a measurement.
{"formula": "Mg6GaSn", "space_group": "Amm2", "property": "orbital make-up of the electronic states", "method": {"name": "r²SCAN, with Löwdin's projections of the states", "program": "our DFT code", "known_error": "In our tests on 61 crystals, our DFT code and VASP agreed within 0.05 eV on a centre and 1 point on a share nine times in ten, but another choice of orbitals often changes a share by 10 to 60% of itself, and typically moves a centre by 0.1 eV, or by 0.3 for an early metal's d and 0.7 for a metal's p."}, "notes": ["Our DFT code projects the states on free atoms' orbitals, made orthogonal by Löwdin's method, and our own script averages over energy, so counts and shares are approximate.", "A shell's centre is the mean energy of the middle 80% of its filled states, over all its element's atoms, and its marks are the means around their 10% and 90% points. Its count includes its share of the bonds, so a formally empty shell has one too.", "Energies are from the Fermi level, and states are counted down to −17 eV. A shell may have gaps between its marks, so its centre is a mean and needn't be a level. Weight in a distant band can pull a mark far out, and the centre too.", "Densities of states are of both spins, and are converged to about 5%, except beside narrow peaks and in dips. Those at the Fermi level are averaged over about 0.1 eV, so beside a steep edge they take in its tail.", "These states are calculated without spin–orbit coupling, which would split Sn 5p."], "caution": "Some of these results are doubtful; see the notes after them.", "values": {"filled_shells": {"Ga 4s": {"electrons_per_atom": 1.7, "centre_eV": -5.75, "lower_mark_eV": -8.6, "upper_mark_eV": -1.6}, "Ga 4p": {"electrons_per_atom": 3.1, "centre_eV": -2.78, "lower_mark_eV": -6.1, "upper_mark_eV": -0.7}, "Sn 5s": {"electrons_per_atom": 1.8, "centre_eV": -7.41, "lower_mark_eV": -9.2, "upper_mark_eV": -2.5}, "Sn 5p": {"electrons_per_atom": 3.8, "centre_eV": -3.04, "lower_mark_eV": -5.9, "upper_mark_eV": -0.7}}, "states_at_the_fermi_level_per_eV_per_atom": 0.35, "mean_states_per_eV_per_atom_in_ranges_from_the_fermi_level": {"−1.5 to 0 eV": 0.35, "−0.3 to 0 eV": 0.39, "0 to 0.3 eV": 0.33, "0 to 1.5 eV": 0.41}, "shares_at_the_fermi_level_percent": {"Ga 4p": 15, "Sn 5p": 15, "Ga 4s": 3, "Sn 5s": 2, "the rest": 65}, "states_at_the_fermi_level_per_eV_per_atom_of_its_element": {"Ga 4s": 0.096, "Ga 4p": 0.42, "Sn 5s": 0.049, "Sn 5p": 0.42}}, "structure": {"cell": {"a": 5.043, "b": 6.408, "c": 10.704}, "sites": [["Mg", "2a", 0, 0, 0], ["Mg", "2a", 0, 0, 0.4985], ["Mg", "4d", 0, 0.2416, 0.2467], ["Mg", "4e", 0.5, 0.2503, 0.9178], ["Ga", "2b", 0.5, 0, 0.1658], ["Sn", "2b", 0.5, 0, 0.6685]], "relaxed_in": "r²SCAN", "starting_structure": "a calculated one from the Alexandria database"}, "ground_state": {"method": "r²SCAN", "program": "our DFT code", "energy_above_hull_meV_per_atom": 111, "magnetic_order": "none"}, "notes_on_the_results": {"notes": ["Within 1.5 eV of the Fermi level the density of states, per eV and atom and averaged over about 0.1 eV, is highest (0.47) at +0.75 eV. Within 1.5 eV of the Fermi level it is lowest (0.31) at −0.80 eV.", "The rest of the states lies in shells that aren't named, such as most elements' outer s, or in no orbital, as between the atoms. At the Fermi level it is so large that the named shells are a poor description. Most metals' empty p shells aren't projected on, so their neighbours' counts and shares take in part of that weight.", "The remaining notes are on the crystal's structure and ground state.", "Another structure of this formula, one from Alexandria in space group P4/mmm, lies 63 meV per atom below the crystal."]}, "run_times": {"this_property": ["Our DFT code, r²SCAN single point with density of states (8 atoms, 7×7×7 k-mesh, 1,872-point k-mesh for the density of states): 59 s on 16 vCPUs (Intel Xeon)."]}}